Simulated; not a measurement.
{"formula": "Ca3CuIrO6", "space_group": "C2/c", "property": "infrared spectrum", "method": {"name": "r²SCAN, from the harmonic vibrations at Γ and the Born charges, with those charges from Berry phases, and with the electronic permittivity in HSE06", "program": "dft", "known_error": "In our tests of r²SCAN on 200 measured infrared and Raman lines of 41 crystals, half of the frequencies were within 1.6% and nine in ten within 7%, soft ones worst, but no intensity was compared with a measurement; none of those tests was on a magnet."}, "notes": ["In our tests HSE06's electronic permittivity was 5% below the measured one in MnO, and 7 to 25% below PBEsol+U's in four oxides.", "By symmetry, the optical modes are 14Ag + 16Bg, seen in Raman spectra alone; and 16Au + 17Bu, seen in infrared spectra alone.", "Only a few kinds of bond are examined in naming a mode's motion, so it may also stretch others.", "The magnetic order has less symmetry than the atoms, and the modes are averaged over its domains, so any splitting that it causes is left out.", "The lines are at their harmonic, transverse frequencies. Stability away from Γ wasn't calculated. Intensities are areas, averaged over directions and for a mole of the formula as it's written. A relative one has the largest as 100, and is null where symmetry forbids the line. Brackets give the direction of the field that is absorbed. Only the main shares of the kinetic energy are given.", "The remaining notes are on the crystal's structure and ground state.", "r²SCAN binds monovalent Cu in oxides too weakly against divalent Cu and the metal, by about 0.1 eV for each Cu atom in our test against measurement. So it makes Cu₂O unstable against CuO and Cu, though the real one is stable.", "The ground state's two gaps alone don't show whether spin–orbit coupling has inverted the bands.", "With spin–orbit coupling a gap in r²SCAN is usually too narrow, unless the bands are inverted, so it needn't be nearer the real one than the gap without.", "The magnetic orders were compared without spin–orbit coupling, which is strong on Ir, and can change which is lowest.", "r²SCAN can choose the wrong magnetic order, or give one to a crystal that really has none."], "caution": "Some of these results are doubtful; see the notes after them.", "values": {"infrared_active_lines": 33, "strongest_line_cm-1": 521, "its_intensity_km_per_mol": 1200, "total_intensity_km_per_mol": 7455, "highest_polar_longitudinal_frequency_cm-1": 672, "lines": [{"frequency_cm-1": 100, "symmetry": "Bg", "relative_intensity": null, "raman_active": true, "kinetic_energy": "Cu 45%, O 38%, Ca 17%"}, {"frequency_cm-1": 102, "symmetry": "Bu (⊥ b)", "relative_intensity": 1, "raman_active": false, "kinetic_energy": "Ir 60%, O 24%"}, {"frequency_cm-1": 116, "symmetry": "Au (∥ b)", "relative_intensity": 0, "raman_active": false, "kinetic_energy": "Cu 45%, Ir 30%, Ca 20%"}, {"frequency_cm-1": 118, "symmetry": "Ag", "relative_intensity": null, "raman_active": true, "kinetic_energy": "Cu 86%"}, {"frequency_cm-1": 123, "symmetry": "Au (∥ b)", "relative_intensity": 0, "raman_active": false, "kinetic_energy": "Ir 73%"}, {"frequency_cm-1": 138, "symmetry": "Bu (⊥ b)", "relative_intensity": 9, "raman_active": false, "kinetic_energy": "Ca 64%, Ir 22%"}, {"frequency_cm-1": 148, "symmetry": "Bg", "relative_intensity": null, "raman_active": true, "kinetic_energy": "Ca 55%, O 26%, Cu 19%"}, {"frequency_cm-1": 152, "symmetry": "Bg", "relative_intensity": null, "raman_active": true, "kinetic_energy": "O 61%, Ca 29%"}, {"frequency_cm-1": 155, "symmetry": "Bu (⊥ b)", "relative_intensity": 3, "raman_active": false, "kinetic_energy": "Ca 58%, O 20%, Cu 16%"}, {"frequency_cm-1": 157, "symmetry": "Ag", "relative_intensity": null, "raman_active": true, "kinetic_energy": "Ca 94%"}, {"frequency_cm-1": 162, "symmetry": "Au (∥ b)", "relative_intensity": 1, "raman_active": false, "kinetic_energy": "Ca 50%, Ir 40%"}, {"frequency_cm-1": 167, "symmetry": "Au (∥ b)", "relative_intensity": 11, "raman_active": false, "kinetic_energy": "Ca 36%, Ir 32%, Cu 21%"}, {"frequency_cm-1": 168, "symmetry": "Bu (⊥ b)", "relative_intensity": 7, "raman_active": false, "kinetic_energy": "Ca 53%, Cu 21%"}, {"frequency_cm-1": 172, "symmetry": "Ag", "relative_intensity": null, "raman_active": true, "kinetic_energy": "Ca 55%, O 45%"}, {"frequency_cm-1": 184, "symmetry": "Bg", "relative_intensity": null, "raman_active": true, "kinetic_energy": "Ca 70%, Cu 18%"}, {"frequency_cm-1": 185, "symmetry": "Au (∥ b)", "relative_intensity": 38, "raman_active": false, "kinetic_energy": "Ca 72%"}, {"frequency_cm-1": 186, "symmetry": "Ag", "relative_intensity": null, "raman_active": true, "kinetic_energy": "Ca 82%, O 18%"}, {"frequency_cm-1": 187, "symmetry": "Bu (⊥ b)", "relative_intensity": 4, "raman_active": false, "kinetic_energy": "Ca 65%, Ir 16%"}, {"frequency_cm-1": 198, "symmetry": "Bg", "relative_intensity": null, "raman_active": true, "kinetic_energy": "O 50%, Ca 45%"}, {"frequency_cm-1": 214, "symmetry": "Bu (⊥ b)", "relative_intensity": 45, "raman_active": false, "kinetic_energy": "Ca 69%, Ir 18%"}, {"frequency_cm-1": 219, "symmetry": "Bg", "relative_intensity": null, "raman_active": true, "kinetic_energy": "Ca 56%, O 25%, Cu 19%"}, {"frequency_cm-1": 221, "symmetry": "Ag", "relative_intensity": null, "raman_active": true, "kinetic_energy": "O 82%, Ca 17%"}, {"frequency_cm-1": 234, "symmetry": "Ag", "relative_intensity": null, "raman_active": true, "kinetic_energy": "Ca 54%, O 36%"}, {"frequency_cm-1": 238, "symmetry": "Au (∥ b)", "relative_intensity": 0, "raman_active": false, "kinetic_energy": "Ca 66%, O 20%"}, {"frequency_cm-1": 242, "symmetry": "Bg", "relative_intensity": null, "raman_active": true, "kinetic_energy": "Ca 68%, O 20%"}, {"frequency_cm-1": 244, "symmetry": "Bu (⊥ b)", "relative_intensity": 5, "raman_active": false, "kinetic_energy": "O 57%, Cu 19%, Ca 16%"}, {"frequency_cm-1": 252, "symmetry": "Bg", "relative_intensity": null, "raman_active": true, "kinetic_energy": "Ca 93%"}, {"frequency_cm-1": 256, "symmetry": "Bu (⊥ b)", "relative_intensity": 4, "raman_active": false, "kinetic_energy": "Ca 72%, O 18%"}, {"frequency_cm-1": 261, "symmetry": "Au (∥ b)", "relative_intensity": 11, "raman_active": false, "kinetic_energy": "Ca 86%"}, {"frequency_cm-1": 273, "symmetry": "Ag", "relative_intensity": null, "raman_active": true, "kinetic_energy": "Ca 80%, O 20%"}, {"frequency_cm-1": 274, "symmetry": "Bu (⊥ b)", "relative_intensity": 8, "raman_active": false, "kinetic_energy": "Cu 39%, O 31%, Ir 19%"}, {"frequency_cm-1": 280, "symmetry": "Bg", "relative_intensity": null, "raman_active": true, "kinetic_energy": "Ca 55%, O 37%"}, {"frequency_cm-1": 290, "symmetry": "Au (∥ b)", "relative_intensity": 4, "raman_active": false, "kinetic_energy": "O 69%, Ca 28%"}, {"frequency_cm-1": 302, "symmetry": "Ag", "relative_intensity": null, "raman_active": true, "kinetic_energy": "O 95%"}, {"frequency_cm-1": 319, "symmetry": "Au (∥ b)", "relative_intensity": 30, "raman_active": false, "kinetic_energy": "O 83%, Ir 15%"}, {"frequency_cm-1": 319, "symmetry": "Bu (⊥ b)", "relative_intensity": 24, "raman_active": false, "kinetic_energy": "O 73%, Ca 15%"}, {"frequency_cm-1": 328, "symmetry": "Ag", "relative_intensity": null, "raman_active": true, "kinetic_energy": "O 98%"}, {"frequency_cm-1": 332, "symmetry": "Bg", "relative_intensity": null, "raman_active": true, "kinetic_energy": "O 86%"}, {"frequency_cm-1": 339, "symmetry": "Bu (⊥ b)", "relative_intensity": 11, "raman_active": false, "kinetic_energy": "O 84%"}, {"frequency_cm-1": 347, "symmetry": "Au (∥ b)", "relative_intensity": 0, "raman_active": false, "kinetic_energy": "O 94%"}, {"frequency_cm-1": 352, "symmetry": "Bg", "relative_intensity": null, "raman_active": true, "kinetic_energy": "O 87%"}, {"frequency_cm-1": 377, "symmetry": "Bu (⊥ b)", "relative_intensity": 36, "raman_active": false, "kinetic_energy": "O 86%"}, {"frequency_cm-1": 383, "symmetry": "Au (∥ b)", "relative_intensity": 5, "raman_active": false, "kinetic_energy": "O 95%"}, {"frequency_cm-1": 392, "symmetry": "Ag", "relative_intensity": null, "raman_active": true, "kinetic_energy": "O 95%"}, {"frequency_cm-1": 393, "symmetry": "Au (∥ b)", "relative_intensity": 9, "raman_active": false, "kinetic_energy": "O 93%"}, {"frequency_cm-1": 395, "symmetry": "Bg", "relative_intensity": null, "raman_active": true, "kinetic_energy": "O 82%, Cu 16%", "motion": "stretches Cu–O"}, {"frequency_cm-1": 410, "symmetry": "Bu (⊥ b)", "relative_intensity": 43, "raman_active": false, "kinetic_energy": "O 80%, Cu 18%", "motion": "stretches Cu–O"}, {"frequency_cm-1": 454, "symmetry": "Bg", "relative_intensity": null, "raman_active": true, "kinetic_energy": "O 72%, Cu 27%", "motion": "stretches Cu–O"}, {"frequency_cm-1": 467, "symmetry": "Bu (⊥ b)", "relative_intensity": 48, "raman_active": false, "kinetic_energy": "O 80%, Cu 16%", "motion": "stretches Cu–O"}, {"frequency_cm-1": 468, "symmetry": "Ag", "relative_intensity": null, "raman_active": true, "kinetic_energy": "O 99%", "motion": "stretches Cu–O"}, {"frequency_cm-1": 499, "symmetry": "Au (∥ b)", "relative_intensity": 7, "raman_active": false, "kinetic_energy": "O 94%", "motion": "stretches Cu–O"}, {"frequency_cm-1": 520, "symmetry": "Au (∥ b)", "relative_intensity": 24, "raman_active": false, "kinetic_energy": "O 90%", "motion": "stretches Ir–O"}, {"frequency_cm-1": 521, "symmetry": "Bu (⊥ b)", "relative_intensity": 100, "raman_active": false, "kinetic_energy": "O 87%", "motion": "stretches Ir–O"}, {"frequency_cm-1": 540, "symmetry": "Bu (⊥ b)", "relative_intensity": 30, "raman_active": false, "kinetic_energy": "O 91%", "motion": "stretches Ir–O"}, {"frequency_cm-1": 541, "symmetry": "Ag", "relative_intensity": null, "raman_active": true, "kinetic_energy": "O 100%", "motion": "stretches Ir–O"}, {"frequency_cm-1": 560, "symmetry": "Au (∥ b)", "relative_intensity": 50, "raman_active": false, "kinetic_energy": "O 90%", "motion": "stretches Ir–O"}, {"frequency_cm-1": 574, "symmetry": "Bg", "relative_intensity": null, "raman_active": true, "kinetic_energy": "O 99%", "motion": "stretches Ir–O"}, {"frequency_cm-1": 575, "symmetry": "Au (∥ b)", "relative_intensity": 17, "raman_active": false, "kinetic_energy": "O 92%", "motion": "stretches Ir–O"}, {"frequency_cm-1": 581, "symmetry": "Bu (⊥ b)", "relative_intensity": 36, "raman_active": false, "kinetic_energy": "O 89%", "motion": "stretches Ir–O"}, {"frequency_cm-1": 607, "symmetry": "Bg", "relative_intensity": null, "raman_active": true, "kinetic_energy": "O 99%", "motion": "stretches Ir–O"}, {"frequency_cm-1": 610, "symmetry": "Ag", "relative_intensity": null, "raman_active": true, "kinetic_energy": "O 100%", "motion": "stretches Ir–O"}, {"frequency_cm-1": 633, "symmetry": "Bg", "relative_intensity": null, "raman_active": true, "kinetic_energy": "O 100%", "motion": "stretches Ir–O"}, {"frequency_cm-1": 662, "symmetry": "Ag", "relative_intensity": null, "raman_active": true, "kinetic_energy": "O 100%", "motion": "stretches Ir–O"}]}, "structure": {"cell": {"a": 8.982, "b": 9.308, "c": 6.458, "beta": 89.89}, "sites": [["Ca", "4e", 0, 0.0994, 0.25], ["Ca", "8f", 0.1887, 0.4228, 0.3775], ["Cu", "4e", 0, 0.6836, 0.25], ["Ir", "4c", 0.25, 0.25, 0], ["O", "8f", 0.0541, 0.3482, 0.0426], ["O", "8f", 0.1428, 0.0685, 0.934], ["O", "8f", 0.2154, 0.3183, 0.7054]], "relaxed_in": "r²SCAN", "starting_structure": "a measured one from the Crystallography Open Database"}, "ground_state": {"method": "r²SCAN", "program": "dft", "energy_above_hull_meV_per_atom": 38, "magnetic_order": "antiferromagnetic"}, "notes_on_the_results": {"notes": ["The Born charges, as means over directions and each element's atoms, are 2.66 for Ca, 1.54 for Cu, 3.17 for Ir and −2.12 for O. A line's dipole needn't follow from the mean Born charges, since their principal values run from 2.07 to 3.22 for Ca, from 0.49 to 2.68 for Cu, from 1.60 to 4.20 for Ir and from −3.42 to −1.24 for O.", "Spin–orbit coupling may invert the bands, and these values, which leave it out, could then be far off.", "The remaining notes are on the crystal's structure and ground state.", "Without a U, the gap in r²SCAN of a compound with moments on an open d shell can be several times too narrow."]}, "run_times": {"this_property": ["r²SCAN finite-difference Γ-point phonons with their ground state (22 atoms, 144 k-points, spin-polarised): 64 min on 16 vCPUs (AMD EPYC).", "r²SCAN single point with Berry-phase polarisation, 67 runs (22 atoms, 6×6×6 k-mesh, spin-polarised): 59 s to 3.7 min each on 16 vCPUs, summing to 91 min.", "HSE06 single point (22 atoms, 32 k-points, spin-polarised): 86 s on 16 vCPUs (AMD EPYC).", "HSE06 DFPT permittivity and Born charges with their ground state (22 atoms, 32 k-points, further k-points of its own for the field's response, spin-polarised): 17 min on 32 vCPUs (AMD EPYC).", "Together these used 51 vCPU-hours."]}}